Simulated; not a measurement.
{"title": "Hf dissolved in Ti", "series": ["Guests in Ti, on the host's site", "Hf in elemental metals, on the host's site"], "method": "Plane-wave PAW DFT in our DFT code, in a neutral periodic cell of the ideal crystal, of fixed size, at 0 K, with no zero-point energy or spin–orbit coupling. The learned potential PET-OMat-S 1.0 proposed starting structures, and gives none of the values. r²SCAN relaxed them with quicker settings: a 2×2×2 k-mesh, a smearing of 0.2 eV, coarser grids, larger cores for a host's late metals, and plane waves that fade out around 390 eV. r²SCAN's energies are single points at those structures, on a 6×6×5 mesh (interpolated from a coarser one) with that cutoff at 390 eV and a search for lower electronic and magnetic states, and are extrapolated from a smearing of 0.1 eV to none. PBEsol, RPBE and optB86b-vdW gave single points on the coarse mesh, with spin only where r²SCAN has moments and with those structures stretched to each one's own lattice, and take r²SCAN's correction for the mesh.", "definitions": "A solution energy is that of putting one guest atom in the crystal, and is positive where that costs energy. The guest comes from hexagonal close-packed Hf. A removed host atom joins the host. A relaxation volume is by how much the defect would swell the crystal at a fixed shape (which the bulk modulus also assumes), from the cell's pressure. The strain energy is roughly what that swelling would take off the solution energy, and hasn't been taken off. A route's highest saddle includes the making of any vacancy, and so is its activation energy in equilibrium, along its easiest direction. Routes and sites that aren't listed aren't compared, and may be lower.", "known_errors": "These solution energies haven't been checked against measurements. In metals, solutes' activation energies by vacancies were on average 6% off the measured ones, and their differences 74%. That misses our mark for the differences. In tests, a final mesh 1.6 times as dense moved 9 solution energies by 0.03 eV on average (0.9% of their size, and 0.06 eV at most). Cells of twice the size moved 15 solution energies by 0.05 eV on average (1.4% of their size, and 0.19 eV at most). VASP in our DFT code's place moved 9 solution energies by 0.01 eV on average (0.3% of their size, and 0.03 eV at most).", "doubts": ["Some of these results are doubtful; see the notes after them."], "host": {"name": "Ti", "structure": "hexagonal close-packed", "space_group": "P6_3/mmc (194)", "r²SCAN lattice constants, Å": [2.936, 2.936, 4.639], "r²SCAN bulk modulus, GPa": 117, "supercell": "96 sites, at least 11.74 Å from their images"}, "sites": {"on the Ti site": {"solution energy, eV": {"r²SCAN": 0.16, "PBEsol": 0.15, "RPBE": 0.16, "optB86b-vdW": 0.15}, "agreement": "r²SCAN, PBEsol, RPBE and optB86b-vdW put it from 0.15 to 0.16 eV, a spread of 6% of r²SCAN's value.", "in r²SCAN": {"guest's nearest atoms' distances, Å": {"Ti": [2.92, 2.92, 2.92, 2.92, 2.92, 2.92, 2.97, 2.97, 2.97, 2.97, 2.97, 2.97]}, "guest's moment, μB": 0.0, "relaxation volume, Å³": 5.2, "those distances in the perfect crystal, Å": {"Ti": [2.87, 2.87, 2.87, 2.87, 2.87, 2.87, 2.94, 2.94, 2.94, 2.94, 2.94, 2.94]}, "guest's distance from the site, Å": 0.0, "largest move of a host atom, Å": 0.05, "strain energy of the fixed cell, eV": 0.01, "atoms around the guest (x y z from it, Å)": "Ti -1.50 -0.86 -2.35; Ti 0.00 1.73 -2.35; Ti 1.50 -0.87 -2.35; Ti -1.50 -0.87 2.36; Ti 0.00 1.73 2.35; Ti 1.50 -0.86 2.36; Ti 2.97 -0.01 0.00; Ti -1.50 -2.57 0.00; Ti 1.50 -2.57 0.01; Ti -2.97 -0.01 0.00; Ti -1.48 2.58 0.00; Ti 1.47 2.58 0.00"}}}, "compared": {"each route's highest saddle over the guest on its lowest site, eV": {"by vacancies": {"r²SCAN": 2.74, "PBEsol": 2.64, "RPBE": 2.54, "optB86b-vdW": 2.61}}}, "notes_on_the_results": {"doubts": ["The route by vacancies has doubts, which its own record lists."]}, "run_times": ["r²SCAN relaxation of the perfect supercell, in our DFT code (96 atoms): 96 s on 16 vCPUs (AMD EPYC).", "r²SCAN single points at the full cutoff, on the fine mesh with a search for lower electronic states, and on the coarse mesh, in our DFT code (96 atoms): 514 s on 16 vCPUs (AMD EPYC).", "single points in PBEsol, RPBE, optB86b-vdW, in our DFT code (96 atoms): 118 s on 8 vCPUs (AMD EPYC).", "relaxations of a reference crystal or molecule in each functional, in our DFT code, 4 runs (2 atoms): 6 to 14 s each on 8 vCPUs (AMD EPYC).", "a search for single sites' forms with the learned potential PET-OMat-S 1.0, which only proposes structures (96 atoms): 61 s on 4 vCPUs (AMD EPYC).", "r²SCAN relaxations of one site, in our DFT code (96 atoms): 104 s on 8 vCPUs (AMD EPYC 9755).", "r²SCAN single points at the full cutoff, on the fine mesh with a search for lower electronic states, and on the coarse mesh, in our DFT code (96 atoms): 51 s on one H100.", "single points in PBEsol, RPBE, optB86b-vdW, in our DFT code (96 atoms): 12 s on one H100."]}